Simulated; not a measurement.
{"formula": "FeSe2", "space_group": "Pnnm", "property": "the elastic constants, and the bulk, shear and Young's moduli", "method": {"name": "small strains, starting from the crystal as relaxed in vdW-DF-cx", "program": "VASP 6.6.1", "run_in": "vdW-DF-cx", "as_run": ["VASP strained the relaxed crystal, in vdW-DF-cx."], "in_general": "The cell is strained slightly along each independent direction, its atoms are relaxed, and the elastic constants are read from the stresses, in the ground state's own method and magnetic order. The moduli are Hill's means for a dense polycrystal at 0 K. They say how a perfect crystal gives at first, and nothing of when it yields or breaks. Our DFT code, VASP or ABINIT gives the forces and stresses, and our own scripts fit the constants to them. Outside our DFT code they also relax the atoms, and they correct VASP's stress for its cutoff."}, "notes": ["VASP strained the relaxed crystal, in vdW-DF-cx."], "values": {"bulk_modulus_in_GPa": 133, "shear_modulus_in_GPa": 99, "Young's_modulus_in_GPa": 239}, "structure": {"cell": {"a": 4.759, "b": 5.727, "c": 3.558}, "sites": [["Fe", "2a", 0, 0, 0], ["Se", "4g", 0.2184, 0.3664, 0]], "relaxed_in": "vdW-DF-cx", "starting_structure": "a measured one from the Crystallography Open Database"}, "notes_on_the_results": {"notes": ["Elastic constants in GPa (atoms relaxed under strains of about 1%, x along a and y in the plane of a and b): C₁₁ = 235, C₁₂ = 52.4, C₁₃ = 96.9, C₂₂ = 318, C₂₃ = 48.6, C₃₃ = 253, C₄₄ = 74.0, C₅₅ = 111, C₆₆ = 125.", "A polycrystal, by Hill's mean: bulk modulus 133 GPa, shear modulus 99.3 GPa, Young's modulus 239 GPa, Poisson's ratio 0.20."]}, "run_times": {"this_calculation": ["The learned potential PET-OMat, finite-difference Hessian to precondition DFT's relaxation, 6 runs (6 atoms): 7 to 14 s each on 4 vCPUs, summing to 61 s.", "VASP, vdW-DF-cx relaxation in a fixed cell for the elastic constants, 6 runs (6 atoms, 3,192 k-points): from 5.7 min to 12 min (both of those: 3 steps) on 16 vCPUs, summing to 53 min.", "Together these used 14 vCPU-hours."]}}